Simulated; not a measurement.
{"formula": "SrLaAuTe3", "space_group": "Cmcm", "property": "electric field gradients and quadrupole couplings", "method": {"name": "r²SCAN+rVV10", "program": "dft", "known_error": "These runs use's own PAW data, which differ from the ground state's."}, "notes": ["The gradients are for atoms at rest. Vzz is the tensor's principal value of largest size. A coupling is the size of eQVzz/h, for the isotope's tabulated quadrupole moment Q (Stone, IAEA, INDC(NDS)-0833, 2021). A site's number counts its element's sites in the structure's order.", "Spin–orbit coupling is left out, which can move the gradients at and beside Au and Te. In our tests it moved some heavy elements' by next to nothing, and Bi's in Bi₂Se₃ by over half.", "The remaining notes are on the crystal's structure and ground state.", "Without spin–orbit coupling, a narrow gap in r²SCAN+rVV10 of a compound of Sb, Te, Hg or Tl can be too wide as well as too narrow.", "With spin–orbit coupling a gap in r²SCAN+rVV10 is usually too narrow, so it needn't be nearer the real one than the gap without."], "caution": "Some of these results are doubtful; see the notes after them.", "structure": {"cell": {"a": 4.455, "b": 14.752, "c": 11.721}, "sites": [["Sr", "4c", 0, 0.2403, 0.25], ["La", "4a", 0, 0, 0], ["Au", "4c", 0, 0.5307, 0.25], ["Te", "4c", 0, 0.9113, 0.25], ["Te", "8f", 0, 0.3514, 0.5661]], "relaxed_in": "r²SCAN+rVV10", "starting_structure": "a calculated one from the Alexandria database"}, "values": {"sites": {"Sr": {"Vzz_1e21_V_per_m2": -2.54, "asymmetry": 0.17, "isotope": "87Sr", "quadrupole_coupling_size_MHz": 18.7, "highest_NQR_line_MHz": 3.11}, "La": {"Vzz_1e21_V_per_m2": -2.3, "asymmetry": 0.8, "isotope": "139La", "quadrupole_coupling_size_MHz": 11.5, "highest_NQR_line_MHz": 2.29}, "Au": {"Vzz_1e21_V_per_m2": -6.81, "asymmetry": 0.88, "Vzz_axis": "along c", "isotope": "197Au", "quadrupole_coupling_size_MHz": 90.1, "highest_NQR_line_MHz": 50.5}, "Te1": {"Vzz_1e21_V_per_m2": -23.2, "asymmetry": 0.48}, "Te2": {"Vzz_1e21_V_per_m2": 28.8, "asymmetry": 0.01}}}, "ground_state": {"method": "r²SCAN+rVV10", "program": "dft", "energy_above_hull_meV_per_atom": 45, "magnetic_order": "none"}, "notes_on_the_results": {"notes": ["By Löwdin's projections in the DFT code, Au's d orbitals hold 9.76 electrons, and dxy + dx²−y² − (dxz + dyz)/2 − dz² is +0.02, with z along the axis of Vzz. These counts move charge from anions to cations, so they compare only between sites with like neighbours, and to about 0.03 electron. A positive imbalance makes Vzz more positive, but uneven p orbitals, which aren't counted, often outweigh it.", "The gradient at Au is less sure than the known error says. Those of linear gold(I) were 11 to 38% too small, and those of square-planar gold(III) up to 1.9 mm/s off, most of all where the measured one is near zero.", "Where the asymmetry is near 1, Vzz's sign and axis say little."]}, "run_times": {"this_property": ["r²SCAN+rVV10 single point with electric field gradients (12 atoms, 120 k-points): 70 s on 4 vCPUs (Intel Xeon).", "r²SCAN+rVV10 single point (12 atoms, 120 k-points): 50 s on 4 vCPUs (AMD EPYC).", "Together these used 8.0 vCPU-minutes."]}}